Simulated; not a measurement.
{"formula": "Ba2AgTl3", "space_group": "Cm", "property": "plasma frequency and Fermi velocity", "method": {"name": "r²SCAN", "program": "The DFT code and BoltzTraP2 26.3.1", "known_error": "In our tests on 28 metals, its plasma frequencies missed the measured ones by 13% in the median and were mostly too high, most of all in the magnets Fe and FeSn, at 1.7 and 2.6 times the measured."}, "notes": ["BoltzTraP2 interpolated the bands from 296 irreducible k-points. The sums over the Fermi surface are at 300 K, without spin–orbit coupling. The plasma frequency is Drude's, unscreened. All electrons are taken to have one mean free path λ, which isn't calculated. Correlations that make electrons heavier are left out."], "values": {"plasma_frequency_eV": 2.44, "rms_fermi_velocity_1e5_m_per_s": 3.54, "resistivity_times_mean_free_path_1e-16_ohm_m2": 31.8, "lowest_plasma_frequency_eV": 1.98, "highest_plasma_frequency_eV": 2.91, "resistivity_times_mean_free_path_along_best_axis_1e-16_ohm_m2": 24.5, "resistivity_times_mean_free_path_along_worst_axis_1e-16_ohm_m2": 46.0}, "structure": {"cell": {"a": 12.132, "b": 5.199, "c": 8.376, "beta": 131.94}, "sites": [["Ba", "2a", 0, 0, 0], ["Ba", "2a", 0.0817, 0, 0.5823], ["Ag", "2a", 0.3727, 0, 0.569], ["Tl", "2a", 0.3789, 0, 0.1885], ["Tl", "2a", 0.6922, 0, 0.9939], ["Tl", "2a", 0.7189, 0, 0.4069]], "relaxed_in": "r²SCAN", "starting_structure": "a calculated one from the Alexandria database"}, "ground_state": {"method": "r²SCAN", "program": "dft", "energy_above_hull_meV_per_atom": 17, "magnetic_order": "none"}, "notes_on_the_results": {"notes": ["The plasma frequency is 2.91 eV along b, 2.33 at 18° from a and 1.98 at 18° from the normal to the ab plane, with a root mean square of 2.44. On their own k-mesh, these sums have 0.60 states per eV and atom at the Fermi level.", "The resistivity times λ is 24.5 × 10⁻¹⁶ Ω m² along b, 31.5 at 5° from [10−1] and 46.0 at 22° from [101], with a harmonic mean of 31.8."]}, "run_times": {"this_property": ["r²SCAN single point with band energies, 3 runs (6 atoms, 256 k-points): from 14 s (bands at 112 k-points) to 23 s (bands at 320 k-points) on 16 vCPUs (Intel Xeon), summing to 55 s.", "BoltzTraP2, band interpolation and Boltzmann transport, 2 runs (6 atoms, 4 bands): 3 s (296 irreducible k-points) and 4 s (112 irreducible k-points) on 4 vCPUs (AMD EPYC).", "Together these used 15 vCPU-minutes."]}}